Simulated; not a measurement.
{"formula": "YAu2Ga3", "space_group": "C2/m", "property": "Bader charges", "method": {"name": "r²SCAN, with Bader's analysis of the density", "program": "our DFT code", "known_error": "In our tests on over 100 crystals, our DFT code's and VASP's mean charges of an element differed by 0.01 e in the median, and by about 0.3 e at most, in perchlorates, where our DFT code's match a calculation with all the electrons."}, "notes": ["Sites are numbered by element in the order of the structure's list, and are given only where an element's atoms differ by 0.05 e or more.", "A Bader charge is not an oxidation state: in a salt it's usually smaller, and in an alloy it also counts how the atoms share the space.", "Our own script averages the atoms' charges, and gives any maximum of the density on a bond between two like atoms of a non-metal or metalloid to those atoms.", "Electrons between the atoms, as in an electride, count as an atom's unless the density has a maximum there.", "The values leave out spin–orbit coupling."], "structure": {"cell": {"a": 16.445, "b": 4.29, "c": 7.192, "beta": 115.03}, "sites": [["Y", "4i", 0.1253, 0, 0.154], ["Au", "4i", 0.2208, 0, 0.7135], ["Au", "4i", 0.4978, 0, 0.1927], ["Ga", "4i", 0.0501, 0, 0.679], ["Ga", "4i", 0.3244, 0, 0.1153], ["Ga", "4i", 0.3343, 0, 0.5185]], "relaxed_in": "r²SCAN", "starting_structure": "a calculated one from the Alexandria database"}, "values": {"mean_charges_e": {"Y": 1.75, "Au": -1.23, "Ga": 0.24}, "charges_of_unlike_sites_e": {"Au1": -1.32, "Au2": -1.15}, "mean_basin_volumes_Å3": {"Y": 15.6, "Au": 25.0, "Ga": 16.4}}, "ground_state": {"method": "r²SCAN", "program": "our DFT code", "energy_above_hull_meV_per_atom": 40, "magnetic_order": "none"}, "run_times": {"this_property": ["Our DFT code, r²SCAN single point with Bader charges (12 atoms, 384 k-points): 22 s on 16 vCPUs (AMD EPYC)."]}}